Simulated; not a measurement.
{"subject": "Diffusion of one Cr adatom on bare β-Si₃N₄(0001)", "series": ["Adatoms on bare β-Si₃N₄(0001), in which the adatom changes", "Cr adatoms on bare faces of compounds and semiconductors, in which the substrate changes"], "substrate": "The cell has H₁₈N₆₀Si₄₅ and one adatom, in 13.16 × 13.16 Å at 120°, and is 22.8 Å high. The slab was cut from the bulk crystal, with five atomic planes. Its lowest layers are held at the bulk's places, and their cut bonds are capped with H. Its top was annealed with the learned potential PET-MAD-S 1.6, and r²SCAN+rVV10 then chose among several forms. Its lattice constants are r²SCAN+rVV10's. This is the cleaved face, whose threefold Si and twofold N atoms have states in the gap. The crystal's own narrow channels run straight through the slab, to its held back. So a structure in which the slab's atoms have moved far can count some of that gain as binding. The clean slab was relaxed in each semilocal method, also from one random shake, which found nothing lower by over 0.02 eV.", "method": {"r²SCAN+rVV10": "Plane-wave PAW in the DFT code, with a cutoff of 510 eV (the middle of a smooth one), 2 × 2 k-points centred on Γ, Gaussian smearing of 0.01 eV extrapolated to zero, and a dipole correction. Spin is collinear, with a free moment. Each site and saddle is converged to 0.03 eV/Å on DFT's own forces, and each saddle's DFT curvature along its path is negative or nearly zero, unless a doubt says otherwise. Forces had an SCF tolerance of 1e-6 eV an atom, which is looser than the default. Each energy had the default, and the program's search for lower electronic states.", "rev-vdW-DF2": "Converged in the same way in the same cell, with a cutoff of 510 eV. Its points began at r²SCAN+rVV10's, and it had no search of its own for other sites or paths.", "PBEsol": "Converged in the same way in the same cell, with a cutoff of 510 eV. Its points began at r²SCAN+rVV10's, and it had no search of its own for other sites or paths.", "HSE06+D3(BJ)": "Single points on r²SCAN+rVV10's structures, at 510 eV, with the search for lower electronic states. D3 has its published weights, under which its coefficients can jump along a path, so the barriers are HSE06's without it. Only each route's highest saddle was repeated.", "search": "The learned potential PET-OMat-S v1.0.0, corrected to this case's 85 r²SCAN+rVV10 points, proposed the structures. From 17 unlike places it found 8 sites and traced 4 paths between sites. Exchange with the surface's atoms isn't covered. Every energy here is DFT's, but which sites a saddle joins, and the stability of each point in other directions, rest on that corrected potential. Its last rounds also let routes stop at minima beneath the surface that lie above the lowest site, and those then count among its sites.", "left_out": "The energies have no zero-point or thermal part, and no spin–orbit coupling. The cell is neutral, and the surface has no defects but those named."}, "known_errors": ["Against 87 measured barriers on flat faces, mostly of metals, r²SCAN+rVV10's median error is 26% (0.08 eV), more often too high than too low, which misses our mark of 20%. Between cases that share an adatom or a substrate and differ by over 0.1 eV, it has the right order in 169 of 186 pairs, with a mean error of 47% of the mean difference. The measurements have errors too, and those of different laboratories sometimes differ severalfold. Only 9 of them aren't on metals (Ge(001), Si(001), TiO2(110), graphene), and there the median error is 31% (0.09 eV), or 26% in PBEsol.", "Against 26 measured adsorption energies of metal atoms, nearly all on metals, r²SCAN+rVV10's median error is 26% (0.53 eV; always guessing the measured median gives 15%), and it binds too strongly in 21. That misses our mark of 10%.", "A harder search from other starts, begun on another potential, was made for 19 random cases of this sort (4 slower ones, on the less symmetric faces above all, had not ended, and may do worse). It changed 1 of 18 barriers by over 0.03 eV (+0.12 eV), and 3 more had a value in only one of the searches. Rearranged structures are only met by chance, and it met one over 0.1 eV below the usual search's lowest in 4 of those cases. In one its lowest site was 0.1 eV (3%) lower.", "Thicker or wider slabs of this sort weren't tried with an adatom."], "meanings": "An adsorption energy is from the clean slab and the free atom, and is negative where the atom binds. A barrier for hopping is the highest saddle on the lowest route that was found from the adatom's lowest site to a copy of it, less that site's energy. A structure counts as rearranged, and not as a site, if an atom of the slab has left its place, or if the adatom lies over 2 Å below where it would touch the slab from above (by covalent radii).", "doubts": ["Some of these results are doubtful; see the notes after them."], "energies_eV": {"adsorption energy": {"r²SCAN+rVV10": -4.044, "rev-vdW-DF2": -4.099, "PBEsol": -4.418, "HSE06+D3(BJ)": -3.798}, "adsorption energy in the rearranged structure": {"r²SCAN+rVV10": -4.249}}, "not_found": ["The barrier for hopping in the easiest direction isn't given in r²SCAN+rVV10, rev-vdW-DF2, PBEsol and HSE06, as r²SCAN+rVV10's lowest route runs below the site from which it starts, by 0.41 eV on the corrected potential (though DFT converged no well as deep), so the atom may be trapped on the way. That route's top lies 1.24, 1.44, 1.66 and 1.02 eV above the site."], "agreement_between_methods": ["The adsorption energy spans 0.620 eV among these 4 methods, or 15% of their mean size.", "They agree on the sign of each energy that more than one of them gives."], "sites_and_saddles_in_r²SCAN+rVV10": {"lowest site": {"nearest_neighbours_A": "1 N at 2.10, 2 N at 2.15, 1 Si at 2.64, 1 Si at 2.69, 1 Si at 2.72", "height_over_the_clean_slab's_outermost_atom_A": 0.17, "most_displaced_atom_of_the_slab": "N, by 0.38 Å", "adatom's_Bader_charge_e": 1.2, "adatom's_Hirshfeld_moment_muB": 3.72, "cell's_moment_muB": 4.0, "highest_filled_and_lowest_empty_level_at_the_sampled_k_points_from_the_vacuum_eV": {"r²SCAN+rVV10": [-5.35, -4.29], "HSE06+D3(BJ)": [-5.56, -3.95]}, "atoms_around_the_adatom_A": "Cr 0.00 0.00 0.00; N -1.71 -1.14 -0.46; N 1.94 -0.79 -0.47; N -0.20 2.09 -0.47; Si 1.23 -2.28 -0.53; Si 1.48 2.21 -0.39; Si -2.65 0.21 -0.56; N 0.24 -2.44 -1.92; Si -1.47 -2.14 -1.84; N -2.30 1.15 -1.93; N 2.09 1.54 -1.91; Si 2.68 -0.08 -1.84; Si -1.15 2.47 -1.83; N -1.93 -1.29 -3.32; N 2.18 -0.91 -3.32; N -0.21 2.45 -3.33"}, "saddle of the hop, whose barrier isn't given": {"energy_over_the_lowest_site_eV": 1.241, "nearest_neighbours_A": "1 N at 2.03, 1 N at 2.09, 1 N at 2.51, 1 N at 2.54, 1 Si at 2.63, 1 Si at 2.80", "height_over_the_clean_slab's_outermost_atom_A": 0.41, "most_displaced_atom_of_the_slab": "Si, by 0.39 Å", "adatom's_Bader_charge_e": 1.3, "adatom's_Hirshfeld_moment_muB": 3.64, "cell's_moment_muB": 2.0, "highest_filled_and_lowest_empty_level_at_the_sampled_k_points_from_the_vacuum_eV": {"r²SCAN+rVV10": [-4.83, -4.23], "HSE06+D3(BJ)": [-5.14, -3.49]}, "adatom's_rough_share_of_the_motion_along_the_path": 0.94, "atoms_around_the_adatom_A": "Cr 0.00 0.00 0.00; N -0.25 0.16 -2.01; N 1.62 -1.14 -0.67; N -0.14 2.43 -0.63; N -2.35 -0.77 -0.60; Si 0.76 -1.31 -2.15; Si 0.48 1.79 -2.10; Si -2.03 0.00 -2.08; N -0.30 -2.63 -2.13; N 2.16 1.56 -2.12; Si 3.25 -1.18 -0.86; Si 3.07 1.73 -0.58; Si -0.58 -3.49 -0.58; N -2.66 1.61 -2.13; Si -3.18 -2.16 -0.84; Si -0.82 3.89 -0.86; N 4.09 0.20 -0.39; N 1.72 -1.25 -3.58"}, "other site 1": {"energy_over_the_lowest_site_eV": 0.33, "nearest_neighbours_A": "1 N at 2.13, 1 N at 2.14, 1 Si at 2.48, 1 N at 2.53, 1 Si at 2.57, 1 N at 2.79, 1 Si at 2.96", "height_over_the_clean_slab's_outermost_atom_A": 0.58, "most_displaced_atom_of_the_slab": "Si, by 0.46 Å", "adatom's_Bader_charge_e": 0.99, "adatom's_Hirshfeld_moment_muB": 3.9, "cell's_moment_muB": 4.0, "highest_filled_and_lowest_empty_level_at_the_sampled_k_points_from_the_vacuum_eV": {"r²SCAN+rVV10": [-4.9, -3.56]}, "atoms_around_the_adatom_A": "Cr 0.00 0.00 0.00; N 1.97 -0.13 -0.79; N -1.98 0.22 -0.77; Si -0.20 -2.37 -0.70; N 0.10 1.25 -2.20; Si 1.11 -0.19 -2.31; N 0.08 -1.54 -2.32; Si -1.63 1.07 -2.23; Si -2.86 -1.15 -1.02; N -2.09 -2.59 -0.58; Si 0.79 2.85 -2.20; Si 3.58 -0.19 -1.01; N 0.31 3.64 -0.79; N 0.41 -3.89 -0.79; N -2.29 2.67 -2.28"}, "rearranged structure": {"energy_over_the_lowest_site_eV": -0.206, "nearest_neighbours_A": "1 N at 2.12, 1 N at 2.14, 1 N at 2.40, 1 Si at 2.42, 1 Si at 2.54", "height_over_the_clean_slab's_outermost_atom_A": 0.51, "most_displaced_atom_of_the_slab": "Si, by 1.70 Å, with its neighbours 1 N at 1.67, 1 N at 1.69, 1 N at 1.71 Å", "adatom's_Bader_charge_e": 1.07, "adatom's_Hirshfeld_moment_muB": 3.83, "cell's_moment_muB": 4.0, "highest_filled_and_lowest_empty_level_at_the_sampled_k_points_from_the_vacuum_eV": {"r²SCAN+rVV10": [-5.12, -3.41]}, "atoms_around_the_adatom_A": "Cr 0.00 0.00 0.00; N -0.68 1.85 -0.80; N 0.94 -1.78 -0.72; N -1.00 -0.53 -2.11; Si 2.13 0.95 -0.65; Si -0.31 1.07 -2.28; N 1.41 0.85 -2.30; Si -0.01 -1.97 -2.16; Si 2.56 -1.85 -0.97; N 3.40 -0.40 -0.56; Si -2.76 -0.67 -2.15; N -3.34 -1.28 -0.72; Si -1.14 3.43 -0.92; N 2.92 2.54 -0.81; N -3.26 0.98 -2.29; N -1.05 -3.33 -2.20"}}, "clean_surface": {"band_edges_on_a_Γ_centred_3x3_mesh_from_the_vacuum_eV": {"r²SCAN+rVV10": [-6.19, -3.34], "HSE06+D3(BJ)": [-6.75, -3.02]}, "the_same_at_the_k_points_of_the_adatom's_runs,_which_can_miss_the_edges": {"r²SCAN+rVV10": [-6.19, -3.35], "HSE06+D3(BJ)": [-6.75, -3.03]}}, "free_atom": {"moment_muB": {"r²SCAN+rVV10": 6.0, "rev-vdW-DF2": 6.0, "PBEsol": 6.0, "HSE06+D3(BJ)": 6.0}}, "notes_on_the_results": {"doubts": ["The search met a structure in which the atom has gone beneath the surface, or displaced or reacted with its atoms, and which is 0.21 eV lower in r²SCAN+rVV10. So any barriers are those of a metastable adatom, and the barrier to that structure, which wasn't calculated, may be lower.", "At the lowest site the atom lies within the top layers, with six or more of their atoms around it, so it is no ordinary adatom.", "In r²SCAN+rVV10, rev-vdW-DF2 and HSE06+D3(BJ) the spin differs between a site and its saddle. The barrier assumes that it changes freely, and a crossing of the two states elsewhere on the path could lie higher.", "The methods give the adatom unlike spins at its lowest site, with 3.7 μB in r²SCAN+rVV10, 3.5 μB in rev-vdW-DF2, 2.6 μB in PBEsol and 3.8 μB in HSE06+D3(BJ)."]}, "run_times": ["r²SCAN+rVV10 relaxation of a clean slab (123 atoms): 97 s on 16 vCPUs (AMD EPYC).", "search for sites and paths on the learned potential PET-OMat-S v1.0.0 (124 atoms): 2,316 s on 16 vCPUs (AMD EPYC).", "r²SCAN+rVV10 single points that steer the search in the DFT code, 15 runs (124 atoms): 88 to 395 s each on 16 vCPUs (AMD EPYC, AMD EPYC 9755, Intel Xeon).", "search for sites and paths on the learned potential PET-OMat-S v1.0.0, corrected to the DFT points so far, 8 runs (124 atoms): 323 to 2,242 s each on 16 vCPUs (AMD EPYC, Intel Xeon).", "r²SCAN+rVV10 points that settle a minimum, and its search for lower states, in the DFT code, 3 runs (124 atoms): 346 to 1,730 s each on 16 vCPUs (AMD EPYC, Intel Xeon).", "r²SCAN+rVV10 points that settle a saddle, and its search for lower states, in the DFT code, 4 runs (124 atoms): 474 to 1,497 s each on 16 vCPUs (AMD EPYC, Intel Xeon).", "r²SCAN+rVV10 points that settle a minimum, and its search for lower states, in the DFT code (124 atoms): 131 s on one H100.", "r²SCAN+rVV10 single point of a clean slab, with the search for lower states, in the DFT code (123 atoms): 93 s on 16 vCPUs (AMD EPYC).", "r²SCAN+rVV10 states of a free atom in the DFT code (1 atoms): 31 s on 8 vCPUs (AMD EPYC).", "r²SCAN+rVV10 single point of a clean slab, for its band edges, in the DFT code (123 atoms): 9 s on one H200.", "r²SCAN+rVV10 single points for the adatom's vibrations in the DFT code, 2 runs (124 atoms): 23 to 27 s each on one H100.", "rev-vdW-DF2 relaxation of a clean slab, 2 runs (123 atoms): 43 to 146 s each on 16 vCPUs (AMD EPYC).", "rev-vdW-DF2 single point of a clean slab, with the search for lower states, in the DFT code (123 atoms): 86 s on 16 vCPUs (AMD EPYC).", "rev-vdW-DF2 states of a free atom in the DFT code (1 atoms): 26 s on 8 vCPUs (AMD EPYC).", "rev-vdW-DF2 points that settle a saddle, and its search for lower states, in the DFT code (124 atoms): 55 s on one H100.", "rev-vdW-DF2 points that settle a minimum, and its search for lower states, in the DFT code (124 atoms): 92 s on one H100.", "PBEsol relaxation of a clean slab, 2 runs (123 atoms): 29 to 96 s each on 16 vCPUs (AMD EPYC).", "PBEsol single point of a clean slab, with the search for lower states, in the DFT code (123 atoms): 79 s on 16 vCPUs (AMD EPYC).", "PBEsol states of a free atom in the DFT code (1 atoms): 13 s on 8 vCPUs (AMD EPYC).", "PBEsol points that settle a saddle, and its search for lower states, in the DFT code (124 atoms): 40 s on one H100.", "PBEsol points that settle a minimum, and its search for lower states, in the DFT code (124 atoms): 69 s on one H100.", "HSE06+D3(BJ) single point of a clean slab, with the search for lower states, in the DFT code (123 atoms): 34 s on one H100.", "HSE06+D3(BJ) states of a free atom in the DFT code (1 atoms): 27 s on 8 vCPUs (AMD EPYC).", "HSE06+D3(BJ) single point of a clean slab, for its band edges, in the DFT code (123 atoms): 9 s on one H100.", "HSE06+D3(BJ) single points, with the search for lower states, in the DFT code (124 atoms): 104 s on one H100."]}